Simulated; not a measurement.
{"formula": "SrAg4Au", "space_group": "F-43m", "property": "plasma frequency and Fermi velocity", "method": {"name": "r²SCAN", "program": "The DFT code and BoltzTraP2 26.3.1", "known_error": "In our tests on 28 metals, its plasma frequencies missed the measured ones by 13% in the median and were mostly too high, most of all in the magnets Fe and FeSn, at 1.7 and 2.6 times the measured."}, "notes": ["BoltzTraP2 interpolated the bands from 72 irreducible k-points. The sums over the Fermi surface are at 300 K, without spin–orbit coupling. The plasma frequency is Drude's, unscreened. All electrons are taken to have one mean free path λ, which isn't calculated. Correlations that make electrons heavier are left out."], "values": {"plasma_frequency_eV": 4.76, "rms_fermi_velocity_1e5_m_per_s": 6.74, "resistivity_times_mean_free_path_1e-16_ohm_m2": 17.3}, "structure": {"cell": {"a": 7.91}, "sites": [["Sr", "4a", 0, 0, 0], ["Ag", "16e", 0.6244, 0.6244, 0.6244], ["Au", "4c", 0.25, 0.25, 0.25]], "relaxed_in": "r²SCAN", "starting_structure": "a calculated one from the Alexandria database"}, "ground_state": {"method": "r²SCAN", "program": "dft", "energy_above_hull_meV_per_atom": 73, "magnetic_order": "none"}, "notes_on_the_results": {"notes": ["On their own k-mesh, these sums have 0.39 states per eV and atom at the Fermi level."]}, "run_times": {"this_property": ["r²SCAN single point with band energies, 2 runs (6 atoms, 7×7×7 k-mesh): 12 s (bands at 35 k-points) and 16 s (bands at 72 k-points) on 4 vCPUs (AMD EPYC).", "r²SCAN single point with band energies (6 atoms, 7×7×7 k-mesh, bands at 320 k-points): 19 s on 16 vCPUs (AMD EPYC).", "BoltzTraP2, band interpolation and Boltzmann transport, 2 runs (6 atoms, 4 bands): 8 s (35 irreducible k-points) and 8 s (72 irreducible k-points) on 4 vCPUs (AMD EPYC).", "Together these used 8.0 vCPU-minutes."]}}